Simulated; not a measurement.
{"formula": "Cd2PCl", "space_group": "I-42d", "property": "band gap", "method": {"name": "HSE06, without phonons or spin–orbit coupling, but for the values that name the coupling", "program": "dft", "known_error": "In our tests on 150 semiconductors to which it gave 1 to 4 eV, HSE06 missed the measured gap by 0.3 eV on average, and was up to about 1 eV too narrow in ionic ones."}, "notes": ["HSE06's band edges were sought on its k-mesh, at points where the ground state's bands lie at or near their edges, and where its own levels pointed to a narrower gap. So a place that symmetry doesn't fix is usually taken from those bands, and is only rough.", "Coordinates of k are in the reciprocal axes of the conventional cell."], "structure": {"cell": {"a": 5.891, "c": 12.587}, "sites": [["Cd", "8d", 0.2015, 0.25, 0.125], ["P", "4a", 0, 0, 0], ["Cl", "4b", 0, 0, 0.5]], "relaxed_in": "r²SCAN+rVV10", "starting_structure": "a calculated one from the Alexandria database"}, "values": {"band_gap_eV": 1.96, "gap_type": "indirect", "valence_top_at": "near k = (0.33, 0.33, 0)", "conduction_bottom_at": "Γ", "least_direct_gap_eV": 2.04, "least_direct_gap_at": "Γ", "band_gap_with_spin_orbit_eV": 1.96}, "ground_state": {"method": "r²SCAN+rVV10", "program": "dft", "energy_above_hull_meV_per_atom": 61, "band_gap_eV": 1.43, "magnetic_order": "none"}, "notes_on_the_results": {"notes": ["Spin–orbit coupling doesn't change the gap in r²SCAN on this structure, and so is taken not to change HSE06's."]}, "run_times": {"this_property": ["HSE06 single point with band energies (8 atoms, 75 k-points, bands at 5 k-points): 33 s on 16 vCPUs (Intel Xeon).", "r²SCAN single point, 2 runs (8 atoms): 7 s (75 k-points) and 13 s (200 k-points) on 4 vCPUs (Intel Xeon).", "r²SCAN single point with band energies, 2 runs (8 atoms, 75 k-points): 9 s (bands at 10 k-points) and 17 s (bands at 50 k-points) on 4 vCPUs (Intel Xeon).", "r²SCAN+SOC single point with band energies (8 atoms, 75 k-points, with a search for the band edges over many further k-points): 32 s on 16 vCPUs (Intel Xeon).", "Together these used 20 vCPU-minutes.", "Of these, the runs added for a study of the band edges with spin–orbit coupling (methods run: r²SCAN, r²SCAN+SOC) used 12 vCPU-minutes.", "A calculation may also rest on runs that weren't added for it."]}}